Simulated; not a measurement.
{"film": "Rh", "face": "Rh(211)", "precursor": "Rh(acac)3", "co_reactants": ["Al(CH3)3"], "abbreviations": {"Hacac": "acetylacetone (enol), C5H8O2", "acac": "acetylacetonate, C5H7O2"}, "about": "A calculated cycle of thermal atomic layer deposition (ALD), in growth on one face of the film itself, so it says nothing of nucleation on another material. Its values are calculated, and use a measurement only where they say so. The precursor and the process may never have been tried, and volatility wasn't calculated. * marks an adsorbed species, (g) a gas and (s) a solid. Formulas show which atoms are joined, and no multiple bonds.", "caveat": "In rev-vdW-DF2's tests of this slab with Cl, CO and an adatom, a finer k-mesh than the energies' moved an energy of adsorption by up to 0.02 eV (1.3%), a wider cell (where the site was the same) by 0.006 eV (0.4%), and more held layers by 0.03 eV (1.7%), where the percentages are of those energies' mean size. The clean slab has no moment in rev-vdW-DF2, but r²SCAN+rVV10 has a magnetic state that is 2 meV an atom lower, which isn't used.", "series": ["Thermal ALD on Rh(211) with Al(CH3)3, in which the metal's precursor changes", "Thermal ALD on Rh(211) from Rh(acac)3, in which the co-reactant changes", "Thermal ALD from Rh(acac)3 and Al(CH3)3, in which the film or its face changes"], "conditions": "Rh(acac)3 at 10 Pa for 2 s, then Al(CH3)3 at 100 Pa for 10 s, each followed by 5 s in vacuum. Single Al(CH3)3 units are in equilibrium with larger molecules, which are taken to land as such units with no barrier.", "method": {"slab": "The slab was cut from the crystal at rev-vdW-DF2's lattice (a = 3.811 Å), and is 8.4 Å thick, with its lowest 50% of atoms held. It has (111) terraces three atoms wide, between (100) steps.", "dft": "Plane-wave PAW DFT in our DFT code. Each adsorbed fragment and each step was calculated alone on a slab about 11 to 14 Å wide. Learned potentials proposed poses and paths, and rev-vdW-DF2 gave the structures and the adsorbates' harmonic vibrations. r²SCAN+rVV10, optB88-vdW and RPBE are single points on those. optB88-vdW is close kin to rev-vdW-DF2, so their agreement shows little. RPBE has no dispersion, and can leave a molecule unbound on those structures, which acts as a false barrier to its landing, so its kinetics means little for bulky precursors. r²SCAN+rVV10 would make this slab a magnet, so for states with a moment it ran without spin, and rev-vdW-DF2's change with spin was added. ", "network": "The steps were listed by rule: the loss of each ligand, the scissions of small fragments, chosen transfers of H and of ligands, and the ways to volatile products. A step outside that list may be faster. A metal complex or silane that any of our cycles doses is taken only in the pose in which it lands, even where a step makes it on the face. Some have a form that is lower by 0.2 to about 2 eV, so such a step can be far too slow. A larger ligand breaks down only by the one or two routes that a rough search with the learned potential PET-MAD found easiest, and takes H in one order. That choice matters: for one Ru precursor, adding other cycles' carbon fragments cut the growth 7 to 600 times, and the precursor's own deposition thousands of times. The co-reactant by itself runs on all this cycle's steps, which depend on the precursor's ligands, so its own deposit, and whether growth counts as self-limited, can differ greatly between cycles on one face.", "rates": "Harmonic transition-state theory, on the adsorbates' own modes less a saddle's lowest, with those under 50 cm⁻¹ raised to that, and ideal gases with their full entropy. There's no tunnelling, and equivalent paths count once. Diffusion and a molecule's landing in its adsorbed state are assumed to have no barrier. An atom joins or leaves a solid, with no barrier, as a bare adatom. On a flat face a lone one usually lies well above the solid, so the last ligand may leave more easily at a real step or island. A metal atom can also do so with one of the face's O, as at a kink, and in a further run with one halogen. Either can give etching, which may or may not be real. Where DFT's layers of a compound film's own elements, or of Al or Zn, gather into islands, atoms also pass straight between those and the solids, which can speed etching as well as growth, though a step's values are a lone adatom's. Other atoms first have to leave theirs.", "simulation": "Our own mean-field rate equations, with 15 sites a nm² and nothing fitted to measurements, ran from the clean face for up to 100 cycles. Residues can go on building up for thousands, so even a growth that isn't marked as still changing may later fall, or stop. By-products never return, one with a metal, Si or B but no C or H leaves no faster than its vapour pressure in that functional allows (where it isn't also a reactant, and the calculated solids and 100 Pa of O2 can make it up; RPBE's is often many powers of ten above the others', and can give false etching), and the face keeps its structure. In a cycle, residues stay on top and block the face, and a solid that their chemical potentials favour is only noted. The precursor was also run by itself, on the steps that all its cycles on this face share, and once more with its metal's carbides, nitrides, oxides and phosphides free to grow and one atomic layer of the film within reach. Any carbon of its own can also become graphite, with no barrier, in a third such run, and in no other. In those three its own O, and its N except on a nitride, are crowded as its other fragments are. No other solid has a surface of its own, so the model can miss the growth of an oxide that ends a real window. The cycles ended sooner only where they repeated exactly, or were very slow to integrate. Any others are marked as still changing if their deposit varied by over 5% plus 0.005 atoms a nm² in the last 30, unless they swing. A swing's mean can depend on the time steps. Bare foreign adatoms that are under 1e-20 a site name no solid, unless the face also holds islands of them, or bare carbon chains.", "crowding": "A fragment's binding weakens as in DFT's layers of it, or of one with the same two or more atoms other than H, and steeply beyond the densest, which a small cell can make too sharp for a large ligand. Any other, and NH3, is raised by the layer's spreading pressure times its van der Waals footprint, and if it's volatile by at most its binding. Any attraction in DFT's layers is left out, unless single atoms gather into islands. A gas with a calculated vapour pressure counts as volatile above 1e-4 Pa, a sharp switch that can itself start or stop the growth. Only this cycle's own layers lend their curves, so another cycle on this face may crowd the same fragment differently. A molecule that may lie on top of the layer takes almost no room, so one that evaporates slowly can pile up past a layer. A metal complex's saddle is raised as its reactants are, and any other by the mean of its two sides. There are no hydrogen bonds between unlike species, so NH3 and H2O are hindered too much. In 5678 of our rev-vdW-DF2 calculations of a fragment or a saddle in a layer of another, made after this rule was chosen, the mean rise was 0.52 eV, and 0.80 eV by this rule, whose mean error was 0.50 eV (77% of the rises' mean size). 40% of those layers were of O, CO, Cl or F, and 75% on pure metals. A full layer can jam, since a step's products need their whole size in it, which can give a false lack of growth. Growth can be very sensitive to those sizes: making one residue 7% smaller cut one cycle's a hundredfold, and giving fragments that differ only in H their own sizes, in place of one, moved some onsets by over 200 K, in several functionals alike. The model also assumes that H crowds only H, that bare metal atoms crowd only each other, that a co-reactant's own O, N, halogen, Si, B, Al or Zn species crowd only each other (but for O beside a halide or oxide precursor), and that all the rest crowd each other. In DFT's layers those groups do crowd each other. The assumption stands in for a real layer's defects and for reactions on top of it, so the groups' amounts can add up to more than a real face holds. One further run has a single group. Where a layer was calculated in two cells, and its lone fragment binds more strongly in the wider one than in the narrower, that gain is left out, as is any smaller repulsion."}, "checks_against_measurements": ["This model missed our pass mark against published processes (70% of each outcome right, and temperatures within 50 K, better than guessing their median and 75% in order). So did an earlier version, whose cases guided its changes. It ran at its own doses, on flat faces, and is fitted to no case, but wasn't built blind to any. Growth counted, self-limited or not, at any temperature that the paper tried, unless one foreign solid stayed favoured. The figures are rev-vdW-DF2's. Its new cases are too few for a pass. Of 6 processes that grew the metal, it grew it in 3, but all of those are just old cases with one more dose. In 6 that grew an oxide or a nitride, it grew no metal, but nothing else either. For 7 precursors, its temperatures of decomposition were a mean 219 K from the published ones (42% of the absolute temperature; +162 K with its sign), or 120 K (23%; +40 K) if their carbon can become graphite, against 85 K for guessing their median. Many of the published ones are only upper bounds, and one is disputed. On the old cases, which are no test of the changes, it grew the metal in 19 of the 24 that did (RPBE in 4, and rev-vdW-DF2 in 2 if every adsorbate crowds every other), and wrongly in 3 of the 11 that didn't. It was off by 78 K (16%; +58 K) in 18 lowest reported temperatures of growth, against 47 K for guessing, and by 267 K (50%; +255 K) in 8 of decomposition, or 126 K (24%; +37 K) with graphite, against 86 K. Temperatures outside 50 to 650 °C count as those ends, and without graphite 9 of the 15 precursors didn't decompose below 650 °C. Most of the processes that grew the metal burn the ligands of Ru, Rh or Ir, and none confirms the model's growth from a chloride, or of a silicide or an aluminide.", "Against the tabulated enthalpies of 26 whole reactions of 12 precursors (halides, carbonyls and RuO₄), for each molecule of precursor, the mean absolute error was 1.57 eV (47% of the mean size) in rev-vdW-DF2, 1.59 (47%) in r²SCAN+rVV10, 1.94 (57%) in optB88-vdW and 1.76 (52%) in RPBE. Every one was too far uphill in every method, so the methods' spread doesn't show this error. VASP repeated three of them in all but RPBE, and was a further 0.05 to 0.36 eV uphill (2% to 13% of the error). In rev-vdW-DF2, 93 differences between them of over 0.3 eV (5.1 on average) were 15% off, and 95% had the right sign. So rev-vdW-DF2 missed our pass mark (0.5 eV and 15%). For 3 that burn two precursors' ligands, the mean absolute error was 5.53 eV (8.9% of the mean size) in rev-vdW-DF2, 4.46 (7.1%) in r²SCAN+rVV10, 5.67 (9.1%) in optB88-vdW and 4.88 (7.8%) in RPBE. So rev-vdW-DF2 missed our pass mark (the same).", "Against 15 barriers of small molecules on Ru, Rh, Ir and NiAl, derived from measurements (three are those of functionals that match molecular beams, one of them RPBE), the mean absolute error was 0.41 eV (46% of the mean size) in rev-vdW-DF2, 0.50 (55%) in r²SCAN+rVV10, 0.35 (39%) in optB88-vdW and 0.16 (18%) in RPBE. On average rev-vdW-DF2 put the 7 from the gas 0.56 eV (77%) too low, the 5 splittings on the surface 0.29 eV (31%) too low and the 3 recombinations 0.28 eV (22%) too high. In rev-vdW-DF2, 29 differences between them of over 0.2 eV (0.87 on average) were 58% off, and 86% had the right sign. So rev-vdW-DF2 missed our pass mark (0.2 eV and 25%, with differences under 50% off and 85% right in sign). RPBE met it. Trends between faces are barely tested. No measured case had a halogen, a precursor or a large ligand, or was on Mo or a silicide.", "Against 9 binding energies of H, O and small molecules on Ru, Rh and Ir, derived from measurements, the mean absolute error was 0.33 eV (29% of the mean size) in rev-vdW-DF2, 0.49 (43%) in r²SCAN+rVV10, 0.33 (29%) in optB88-vdW and 0.29 (25%) in RPBE. In rev-vdW-DF2, all of them were too strong. RPBE's error is mostly that of NH₃ and two alkanes, which it binds too weakly or not at all. In rev-vdW-DF2, 7 differences between them of over 0.2 eV (0.61 on average) were 25% off, and 100% had the right sign. So rev-vdW-DF2 missed our pass mark (0.2 eV and 25%, with differences under 50% off and 85% right in sign). Trends between faces are barely tested. No measured case had a halogen, a precursor or a large ligand, or was on Mo or a compound."], "this_network": {"fragments": 63, "steps": {"with a saddle": 88, "with no saddle on their lowest proposed path": 2, "with an estimated top": 2}, "layers": 13}, "how_steps_are_given": "Each functional's list is the reaction energy and the barrier (electronic, in eV), and log10 of the rate constant per second at 200, 300 and 400 °C. All are for the bare face, and count from reactants that lie apart, so crowding changes them. A rate is the constant times each reactant's coverage, and a landing's is for one site at its dose's pressure. The bonds and the prefactor are rev-vdW-DF2's, and the prefactor goes with the electronic barrier at 300 °C. The lists of fastest steps rank only scissions, chosen transfers and desorption, and not additions or most other reverse steps, which may be faster.", "cycle": {"simulation": "rev-vdW-DF2's at 400 °C", "outcome": "no growth of Rh, with solid C favoured", "route": "A closed route for one unit of film, which doesn't run at any useful rate. It's pieced together from the commonest steps in any of that simulation's cycles, with a preference for taking up a co-reactant and for ordinary by-products.", "net": {"reaction": "Rh(acac)3(g) + 3/2 Al(CH3)3(g) → Rh(s) + 3/2 Al(acac)(CH3)2(g) + 3/2 Hacac(g) + 3/4 C2H4(g)", "electronic energy, and free energy at 200, 300 and 400 °C with each gas at 1 bar, in eV": {"rev-vdW-DF2": [-3.01, -3.97, -4.16, -4.34], "r²SCAN+rVV10": [-2.85, -3.82, -4.0, -4.19], "optB88-vdW": [-2.83, -3.79, -3.98, -4.16], "RPBE": [-3.13, -4.09, -4.28, -4.47]}, "agreement": "The functionals agree on the sign at 300 °C, where they differ by up to 0.30 eV, or 7% of its mean size.", "by_other_methods": {"about": "Enthalpy at 298 K, partly from measurement. The gases and the solid's free atoms are in each method, in Gaussians, with rev-vdW-DF2's vibrations. The atoms condense by their elements' measured enthalpies of sublimation (CRC Handbook, 2000), and a compound forms from its elements in rev-vdW-DF2. It has no spin–orbit coupling, whose lowering of a heavy atom would put deposition further downhill. No rate or simulation uses it. Against the tabulated enthalpies of 12 reductions of gaseous halides and oxides by H₂, the mean absolute error was 0.46 eV (20% of the mean size) in ωB97M-V, 0.55 (23%) in ωB97M(2) and 0.35 (15%) in CCSD(T). So ωB97M-V missed our pass mark (0.5 eV and 15%). On the 26 reactions by which the slabs' methods were checked, the mean absolute error was 0.72 eV (21% of the mean size) in ωB97M-V, 0.85 (25%) in ωB97M(2) and 0.32 (9.4%) in CCSD(T). On the 3 that burn ligands, the mean absolute error was 1.68 eV (2.7% of the mean size) in ωB97M-V, 1.68 (2.7%) in ωB97M(2) and 0.32 (2.1%) in CCSD(T) (on the 1 that gave a value). No scored case had Rh or Ir.", "enthalpy_at_25_°C_eV": {"ωB97M-V": -3.64, "ωB97M(2)": -3.07}}}, "doses": [{"dose": "Rh(acac)3", "sum": "Rh(acac)3(g) + 7/2 Al(CH3)* → Rh(s) + 3/2 Al(acac)(CH3)2(g) + 2 Al* + 3/2 Hacac(g) + 1/4 C2*", "steps": [{"step": "Rh(acac)3(g) → Rh(acac)3*", "rev-vdW-DF2": [-2.83, 0.0, 3.6, 3.6, 3.5], "r²SCAN+rVV10": [-3.49, 0.0, 3.6, 3.6, 3.5], "optB88-vdW": [-2.98, 0.0, 3.6, 3.6, 3.5], "RPBE": [0.02, 0.02, -4.7, -4.6, -4.5]}, {"step": "Rh(acac)3* → Rh(CH3C(O)CHC(CH2)O)(acac)2* + H*", "rev-vdW-DF2": [-1.73, 0.41, 9.2, 9.6, 9.9], "r²SCAN+rVV10": [-2.12, 0.23, 11.2, 11.3, 11.3], "optB88-vdW": [-1.65, 0.62, 7.0, 7.8, 8.3], "RPBE": [-0.1, 1.32, -0.4, 1.7, 3.2], "bonds_at_the_saddle": "C–H 1.44 Å", "log10_prefactor": 13.2}, {"step": "Rh(CH3C(O)CHC(CH2)O)(acac)2* → Rh(acac)2* + CH3C(O)CHC(CH2)O*", "rev-vdW-DF2": [-0.88, 6.5, 8.0, 9.0], "r²SCAN+rVV10": [1.09, 3.7, 5.7, 7.1], "optB88-vdW": [-0.67, 0.81, 6.7, 8.2, 9.2], "RPBE": [-1.24, 0.36, 11.6, 12.2, 12.6], "bonds_at_the_saddle": "Rh–O 2.71 Å", "log10_prefactor": 15.3}, {"step": "Rh(acac)2* → Rh(acac)* + acac*", "rev-vdW-DF2": [-0.3, 0.53, 7.8, 8.8, 9.5], "r²SCAN+rVV10": [-0.34, 0.5, 8.2, 9.1, 9.8], "optB88-vdW": [-0.27, 0.45, 8.8, 9.6, 10.2], "RPBE": [-0.4, 0.63, 6.8, 8.0, 8.8], "bonds_at_the_saddle": "Rh–O 3.05 Å", "log10_prefactor": 13.5}, {"step": "Al(CH3)* → Al* + CH3*", "times": "2", "rev-vdW-DF2": [-0.11, 0.35, 8.2, 8.8, 9.3], "r²SCAN+rVV10": [-0.13, 0.36, 8.1, 8.7, 9.2], "optB88-vdW": [-0.02, 0.4, 7.7, 8.4, 8.9], "RPBE": [0.16, 0.55, 6.1, 7.1, 7.8], "bonds_at_the_saddle": "Al–C 2.61 Å", "log10_prefactor": 11.9}, {"step": "Al(CH3)* + CH3* → Al(CH3)2*", "times": "3/2", "rev-vdW-DF2": [0.64, 0.67, 4.4, 5.7, 6.6], "r²SCAN+rVV10": [0.63, 0.67, 4.4, 5.6, 6.5], "optB88-vdW": [0.67, 0.69, 4.2, 5.5, 6.4], "RPBE": [0.81, 0.83, 2.7, 4.2, 5.3], "bonds_at_the_saddle": "Al–C 2.67 Å", "log10_prefactor": 11.5}, {"step": "CH3* → CH2* + H*", "times": "1/2", "rev-vdW-DF2": [-0.07, 0.4, 9.6, 10.2, 10.6], "r²SCAN+rVV10": [-0.1, 0.41, 9.5, 10.1, 10.6], "optB88-vdW": [-0.07, 0.42, 9.4, 10.0, 10.5], "RPBE": [-0.03, 0.42, 9.4, 10.0, 10.5], "bonds_at_the_saddle": "C–H 1.68 Å", "log10_prefactor": 13.7}, {"step": "CH2* → CH* + H*", "times": "1/2", "rev-vdW-DF2": [-0.55, 0.22, 11.4, 11.6, 11.8], "r²SCAN+rVV10": [-0.7, 0.18, 11.8, 12.0, 12.1], "optB88-vdW": [-0.4, 0.33, 10.2, 10.7, 11.0], "RPBE": [-0.29, 0.34, 10.1, 10.5, 10.9], "bonds_at_the_saddle": "C–H 1.49 Å", "log10_prefactor": 13.6}, {"step": "CH* → C* + H*", "times": "1/2", "rev-vdW-DF2": [-0.16, 0.72, 6.8, 7.9, 8.7], "r²SCAN+rVV10": [-0.24, 0.72, 6.8, 7.9, 8.7], "optB88-vdW": [-0.09, 0.81, 5.8, 7.1, 8.0], "RPBE": [-0.11, 0.77, 6.2, 7.5, 8.3], "bonds_at_the_saddle": "C–H 1.37 Å", "log10_prefactor": 14.2}, {"step": "Rh(acac)* + H* → Rh* + Hacac*", "note": "Its top is the highest of several saddles.", "rev-vdW-DF2": [0.27, 1.02, 2.9, 4.7, 6.0], "r²SCAN+rVV10": [0.37, 1.16, 1.5, 3.6, 5.0], "optB88-vdW": [0.28, 1.07, 2.5, 4.4, 5.7], "RPBE": [0.16, 1.08, 2.3, 4.2, 5.5], "bonds_at_the_saddle": "Rh–O 2.01 Å, O–H 1.53 Å", "log10_prefactor": 13.7}, {"step": "CH3C(O)CHC(CH2)O* + H* → acac*", "rev-vdW-DF2": [0.22, 0.78, 5.0, 6.4, 7.4], "r²SCAN+rVV10": [0.31, 0.83, 4.4, 5.9, 7.0], "optB88-vdW": [0.15, 0.82, 4.5, 6.0, 7.1], "RPBE": [-0.04, 0.78, 5.0, 6.4, 7.5], "bonds_at_the_saddle": "C–H 1.45 Å", "log10_prefactor": 13.3}, {"step": "Al(CH3)2* + acac* → Al(acac)(CH3)2*", "times": "3/2", "note": "Its top isn't a converged saddle, but is held where a learned potential's was.", "rev-vdW-DF2": [0.15, 3.2, 4.8, 5.8], "r²SCAN+rVV10": [0.18, 0.9, 2.6, 4.2, 5.4], "optB88-vdW": [0.04, 0.8, 3.7, 5.2, 6.2], "RPBE": [0.33, 1.17, -0.2, 1.9, 3.4], "log10_prefactor": 12.2}, {"step": "Al(acac)(CH3)2* → Al(acac)(CH3)2(g)", "times": "3/2", "rev-vdW-DF2": [2.24, 2.24, -4.6, -0.5, 2.4], "r²SCAN+rVV10": [2.83, 2.83, -10.9, -5.7, -2.0], "optB88-vdW": [2.16, 2.16, -3.8, 0.2, 3.0], "RPBE": [-0.19, 0.0, 13.0, 13.1, 13.1], "log10_prefactor": 19.2}, {"step": "acac* + H* → Hacac*", "times": "1/2", "rev-vdW-DF2": [0.25, 0.98, 2.7, 4.4, 5.7], "r²SCAN+rVV10": [0.34, 1.08, 1.6, 3.6, 4.9], "optB88-vdW": [0.28, 1.02, 2.3, 4.1, 5.4], "RPBE": [0.22, 1.14, 1.0, 3.1, 4.5], "bonds_at_the_saddle": "O–H 1.37 Å", "log10_prefactor": 13.1}, {"step": "Hacac* → Hacac(g)", "times": "3/2", "rev-vdW-DF2": [2.0, 2.0, -2.4, 1.2, 3.7], "r²SCAN+rVV10": [2.43, 2.43, -6.9, -2.5, 0.5], "optB88-vdW": [2.03, 2.03, -2.6, 1.1, 3.6], "RPBE": [0.49, 0.49, 13.0, 13.1, 13.1], "log10_prefactor": 18.9}, {"step": "2 C* → C2*", "times": "1/4", "rev-vdW-DF2": [0.57, 2.02, -8.1, -4.4, -1.8], "r²SCAN+rVV10": [0.72, 2.25, -10.6, -6.4, -3.5], "optB88-vdW": [0.42, 1.91, -7.0, -3.4, -1.0], "RPBE": [0.5, 1.9, -6.9, -3.4, -0.9], "bonds_at_the_saddle": "C–C 1.93 Å", "log10_prefactor": 13.3}, {"step": "Rh* → Rh(s)", "reaction_energy_eV": {"rev-vdW-DF2": -0.4, "r²SCAN+rVV10": -0.39, "optB88-vdW": -0.38, "RPBE": -0.34}}]}, {"dose": "Al(CH3)3", "sum": "3/2 Al(CH3)3(g) + 2 Al* + 1/4 C2* → 7/2 Al(CH3)* + 3/4 C2H4(g)", "steps": [{"step": "Al(CH3)3(g) → Al(CH3)3*", "times": "3/2", "rev-vdW-DF2": [-2.34, 0.0, 5.0, 4.9, 4.9], "r²SCAN+rVV10": [-2.84, 0.0, 5.0, 4.9, 4.9], "optB88-vdW": [-2.24, 0.0, 5.0, 4.9, 4.9], "RPBE": [-0.77, 0.0, 5.0, 4.9, 4.9]}, {"step": "Al(CH3)3* → Al(CH3)2* + CH3*", "times": "3/2", "note": "Its lowest proposed path had no saddle. Any further barrier is the height of a pose on that path over the lowest one. In DFT further bonds parted beyond its top.", "rev-vdW-DF2": [-0.95, 0.0, 13.0, 13.1, 13.1], "r²SCAN+rVV10": [-0.97, 0.0, 13.0, 13.1, 13.1], "optB88-vdW": [-0.85, 0.0, 13.0, 13.1, 13.1], "RPBE": [-1.03, 0.0, 13.0, 13.1, 13.1], "log10_prefactor": 13.1}, {"step": "Al(CH3)2* → Al(CH3)* + CH3*", "times": "3/2", "rev-vdW-DF2": [-0.64, 0.03, 12.5, 12.6, 12.6], "r²SCAN+rVV10": [-0.63, 0.05, 12.3, 12.4, 12.5], "optB88-vdW": [-0.67, 0.02, 12.6, 12.6, 12.6], "RPBE": [-0.81, 0.02, 12.6, 12.6, 12.6], "bonds_at_the_saddle": "Al–C 2.67 Å", "log10_prefactor": 12.8}, {"step": "C2* → 2 C*", "times": "1/4", "rev-vdW-DF2": [-0.57, 1.45, -1.9, 0.8, 2.6], "r²SCAN+rVV10": [-0.72, 1.53, -2.7, 0.1, 2.0], "optB88-vdW": [-0.42, 1.48, -2.2, 0.5, 2.3], "RPBE": [-0.5, 1.4, -1.4, 1.2, 2.9], "bonds_at_the_saddle": "C–C 1.93 Å", "log10_prefactor": 13.5}, {"step": "Al* + CH3* → Al(CH3)*", "times": "2", "rev-vdW-DF2": [0.11, 0.45, 7.9, 8.8, 9.4], "r²SCAN+rVV10": [0.13, 0.49, 7.5, 8.5, 9.1], "optB88-vdW": [0.02, 0.42, 8.2, 9.0, 9.6], "RPBE": [-0.16, 0.39, 8.6, 9.4, 9.9], "bonds_at_the_saddle": "Al–C 2.61 Å", "log10_prefactor": 12.8}, {"step": "CH3* → CH2* + H*", "values": "as above"}, {"step": "C* + H* → CH*", "times": "1/2", "rev-vdW-DF2": [0.16, 0.88, 4.0, 5.6, 6.7], "r²SCAN+rVV10": [0.24, 0.96, 3.1, 4.9, 6.1], "optB88-vdW": [0.09, 0.9, 3.7, 5.4, 6.5], "RPBE": [0.11, 0.88, 3.9, 5.5, 6.7], "bonds_at_the_saddle": "C–H 1.37 Å", "log10_prefactor": 13.3}, {"step": "CH* + H* → CH2*", "times": "1/2", "rev-vdW-DF2": [0.55, 0.77, 4.7, 6.1, 7.2], "r²SCAN+rVV10": [0.7, 0.88, 3.5, 5.2, 6.3], "optB88-vdW": [0.4, 0.73, 5.1, 6.5, 7.5], "RPBE": [0.29, 0.64, 6.1, 7.3, 8.2], "bonds_at_the_saddle": "C–H 1.49 Å", "log10_prefactor": 12.9}, {"step": "2 CH2* → C2H4*", "times": "3/4", "rev-vdW-DF2": [-0.31, 0.8, 3.6, 5.1, 6.3], "r²SCAN+rVV10": [-0.3, 0.87, 2.9, 4.6, 5.8], "optB88-vdW": [-0.29, 0.83, 3.2, 4.9, 6.0], "RPBE": [-0.28, 0.83, 3.2, 4.9, 6.0], "bonds_at_the_saddle": "C–C 1.97 Å", "log10_prefactor": 12.2}, {"step": "C2H4* → C2H4(g)", "times": "3/4", "rev-vdW-DF2": [1.63, 1.63, -0.6, 2.3, 4.4], "r²SCAN+rVV10": [1.88, 1.88, -3.2, 0.2, 2.5], "optB88-vdW": [1.56, 1.56, 0.1, 2.9, 4.8], "RPBE": [0.93, 0.93, 6.9, 8.5, 9.6], "log10_prefactor": 16.6}]}]}, "competing_reactions": {"fastest_steps_of_each_reactant_and_ligand": {"Rh(acac)3*": [{"step": "Rh(acac)3* → Rh(CH3C(O)CHC(CH2)O)(acac)2* + H*", "values": "as above"}, {"step": "Rh(acac)3* → Rh(acac)2* + acac*", "note": "Its top is the highest of several saddles.", "rev-vdW-DF2": [-2.4, 1.03, 2.1, 3.8, 5.0], "r²SCAN+rVV10": [-2.65, 0.88, 3.7, 5.1, 6.2], "optB88-vdW": [-2.17, 1.08, 1.5, 3.4, 4.7], "RPBE": [-1.37, 2.02, -8.5, -5.0, -2.4], "log10_prefactor": 12.8}, {"step": "Rh(acac)3* + H* → Rh(acac)2* + Hacac*", "note": "Its top is the highest of several saddles.", "rev-vdW-DF2": [-2.14, -2.1, 0.5, 2.4], "r²SCAN+rVV10": [-2.31, 1.63, -3.2, -0.4, 1.6], "optB88-vdW": [-1.9, 1.59, -2.8, 0.0, 1.9], "RPBE": [-1.15, 2.12, -8.5, -4.8, -2.1], "log10_prefactor": 13.9}, {"step": "Rh(acac)3* → Rh(acac)3(g)", "rev-vdW-DF2": [2.83, 2.83, -9.1, -3.9, -0.2], "r²SCAN+rVV10": [3.49, 3.49, -16.1, -9.7, -5.2], "optB88-vdW": [2.98, 2.98, -10.8, -5.2, -1.4], "RPBE": [-0.02, 0.0, 13.0, 13.1, 13.1], "log10_prefactor": 21.0}], "Al(CH3)3*": [{"step": "Al(CH3)3* → Al(CH3)2* + CH3*", "values": "as above"}, {"step": "Al(CH3)3* → Al(CH3)* + 2 CH3*, with no saddle by assumption", "note": "Many starts of Al(CH3)3* fell apart as they relaxed on the learned potential PET-MAD, so the simulation lets it split and rejoin with no saddle, beside any path that has one. DFT didn't test that.", "reaction_energy_eV": {"rev-vdW-DF2": -1.59, "r²SCAN+rVV10": -1.59, "RPBE": -1.84}}, {"step": "Al(CH3)3* → Al(CH3)3(g)", "rev-vdW-DF2": [2.34, 2.34, -5.9, -1.7, 1.3], "r²SCAN+rVV10": [2.84, 2.84, -11.2, -6.0, -2.4], "optB88-vdW": [2.24, 2.24, -4.8, -0.8, 2.1], "RPBE": [0.77, 0.77, 10.9, 12.2, 13.1], "log10_prefactor": 18.9}], "acac*": [{"step": "acac* → CH3C(O)CHC(CH2)O* + H*", "rev-vdW-DF2": [-0.22, 0.56, 7.7, 8.5, 9.0], "r²SCAN+rVV10": [-0.31, 0.52, 8.1, 8.8, 9.3], "optB88-vdW": [-0.15, 0.68, 6.4, 7.4, 8.2], "RPBE": [0.04, 0.82, 4.9, 6.2, 7.1], "bonds_at_the_saddle": "C–H 1.45 Å", "log10_prefactor": 13.4}], "CH3*": [{"step": "CH3* → CH2* + H*", "values": "as above"}, {"step": "CH3* → CH3(g)", "rev-vdW-DF2": [2.43, 2.43, -8.8, -4.5, -1.4], "r²SCAN+rVV10": [2.4, 2.4, -8.5, -4.2, -1.2], "optB88-vdW": [2.35, 2.35, -7.9, -3.7, -0.8], "RPBE": [1.88, 1.88, -3.0, 0.3, 2.6], "log10_prefactor": 16.9}]}, "the_precursor_alone": {"about": "One dose and purge of the precursor on the clean face at 400 °C, in rev-vdW-DF2's simulation.", "gases_given_off_less_taken_up_per_nm2": {"H2(g)": 9.9, "CO(g)": 5.7, "Rh(acac)3(g)": -0.94}, "left_on_each_nm2": {"C*": 4.1, "C2*": 2.2}, "one_of_its_routes": "Rh(acac)3(g) → Rh(s) + 6 CO(g) + 21/2 H2(g) + 9 C*", "steps": [{"step": "Rh(acac)3(g) → Rh(acac)3*", "values": "as above"}, {"step": "Rh(acac)3* → Rh(CH3C(O)CHC(CH2)O)(acac)2* + H*", "values": "as above"}, {"step": "Rh(CH3C(O)CHC(CH2)O)(acac)2* → Rh(acac)2* + CH3C(O)CHC(CH2)O*", "values": "as above"}, {"step": "Rh(acac)2* → Rh(acac)* + acac*", "values": "as above"}, {"step": "Rh(acac)* → Rh(CH3C(O)CHC(CH2)O)* + H*", "rev-vdW-DF2": [-0.56, 0.42, 9.5, 10.0, 10.4], "r²SCAN+rVV10": [-0.66, 0.42, 9.6, 10.1, 10.5], "optB88-vdW": [-0.5, 0.51, 8.6, 9.3, 9.8], "RPBE": [-0.29, 0.55, 8.2, 9.0, 9.5], "bonds_at_the_saddle": "C–H 1.44 Å", "log10_prefactor": 13.8}, {"step": "Rh(CH3C(O)CHC(CH2)O)* → Rh* + CH3C(O)CHC(CH2)O*", "rev-vdW-DF2": [0.36, 1.07, 2.0, 4.0, 5.3], "r²SCAN+rVV10": [0.38, 1.02, 2.5, 4.3, 5.7], "optB88-vdW": [0.37, 1.06, 2.1, 4.0, 5.4], "RPBE": [0.27, 1.01, 2.6, 4.5, 5.8], "bonds_at_the_saddle": "Rh–O 3.00 Å", "log10_prefactor": 13.3}, {"step": "acac* → CH3C(O)CHC(CH2)O* + H*", "values": "as above"}, {"step": "CH3C(O)CHC(CH2)O* → CH2C(O)CHC(CH2)O* + H*", "times": "3", "rev-vdW-DF2": [-0.23, 0.53, 8.3, 9.0, 9.6], "r²SCAN+rVV10": [-0.37, 0.48, 8.8, 9.4, 9.9], "optB88-vdW": [-0.19, 0.59, 7.7, 8.5, 9.2], "RPBE": [0.18, 5.0, 6.4, 7.3], "bonds_at_the_saddle": "C–H 1.42 Å", "log10_prefactor": 13.7}, {"step": "CH2C(O)CHC(CH2)O* → CH2C(O)CHC(CH)O* + H*", "times": "3", "rev-vdW-DF2": [-0.08, 0.58, 8.1, 9.0, 9.6], "r²SCAN+rVV10": [-0.18, 0.55, 8.4, 9.3, 9.8], "optB88-vdW": [0.03, 0.69, 6.9, 8.0, 8.8], "RPBE": [0.11, 0.78, 6.0, 7.3, 8.1], "bonds_at_the_saddle": "C–H 1.61 Å", "log10_prefactor": 14.1}, {"step": "CH2C(O)CHC(CH)O* → CH2C(O)CHC(C)O* + H*", "times": "3", "rev-vdW-DF2": [-0.25, 0.59, 8.3, 9.2, 9.8], "r²SCAN+rVV10": [-0.29, 0.62, 8.0, 9.0, 9.6], "optB88-vdW": [-0.18, 0.69, 7.2, 8.3, 9.1], "RPBE": [-0.32, 0.57, 8.6, 9.4, 10.0], "bonds_at_the_saddle": "C–H 1.46 Å", "log10_prefactor": 14.4}, {"step": "CH2C(O)CHC(C)O* → CHC(O)CHC(C)O* + H*", "times": "3", "rev-vdW-DF2": [0.17, 0.86, 5.3, 6.6, 7.6], "r²SCAN+rVV10": [0.09, 0.85, 5.4, 6.7, 7.7], "optB88-vdW": [0.29, 0.99, 4.0, 5.6, 6.7], "RPBE": [0.39, 1.09, 2.9, 4.7, 6.0], "bonds_at_the_saddle": "C–H 1.61 Å", "log10_prefactor": 14.2}, {"step": "CHC(O)CHC(C)O* → CC(O)CHC(C)O* + H*", "times": "3", "rev-vdW-DF2": [-0.59, 0.54, 9.0, 9.8, 10.4], "r²SCAN+rVV10": [-0.66, 0.52, 9.1, 9.9, 10.4], "optB88-vdW": [-0.49, 0.62, 8.1, 9.0, 9.7], "RPBE": [-0.63, 0.51, 9.3, 10.0, 10.6], "bonds_at_the_saddle": "C–H 1.53 Å", "log10_prefactor": 14.5}, {"step": "CC(O)CHC(C)O* → CHC(C)O* + CCO*", "times": "3", "rev-vdW-DF2": [0.15, 1.38, 0.2, 2.7, 4.5], "r²SCAN+rVV10": [0.2, 1.6, -2.2, 0.8, 2.8], "optB88-vdW": [0.11, 1.29, 1.1, 3.5, 5.1], "RPBE": [-0.28, 1.0, 4.3, 6.1, 7.3], "bonds_at_the_saddle": "C–C 1.95 Å", "log10_prefactor": 14.8}, {"step": "CHC(C)O* → CCO* + CH*", "times": "3", "rev-vdW-DF2": [-0.44, 0.91, 4.3, 5.9, 7.1], "r²SCAN+rVV10": [-0.55, 0.96, 3.8, 5.5, 6.7], "optB88-vdW": [-0.31, 1.03, 3.0, 4.9, 6.2], "RPBE": [-0.28, 1.11, 2.2, 4.2, 5.6], "bonds_at_the_saddle": "C–C 1.88 Å", "log10_prefactor": 13.9}, {"step": "CCO* → CO* + C*", "times": "6", "rev-vdW-DF2": [-0.96, 0.45, 8.7, 9.5, 10.1], "r²SCAN+rVV10": [-1.08, 0.47, 8.5, 9.4, 10.0], "optB88-vdW": [-0.93, 0.45, 8.7, 9.5, 10.1], "RPBE": [-1.0, 0.44, 8.8, 9.6, 10.2], "bonds_at_the_saddle": "C–C 1.90 Å", "log10_prefactor": 13.5}, {"step": "CO* → CO(g)", "times": "6", "rev-vdW-DF2": [2.17, 2.17, -6.7, -2.8, -0.1], "r²SCAN+rVV10": [2.37, 2.37, -8.8, -4.5, -1.6], "optB88-vdW": [2.11, 2.11, -6.1, -2.3, 0.3], "RPBE": [1.76, 1.76, -2.3, 0.9, 3.0], "log10_prefactor": 16.3}, {"step": "CH* → C* + H*", "times": "3", "values": "as above"}, {"step": "2 H* → H2*, with no saddle by assumption", "times": "21/2", "note": "Many starts of H2* fell apart as they relaxed on the learned potential PET-MAD, so the simulation lets it split and rejoin with no saddle, beside any path that has one. DFT didn't test that.", "reaction_energy_eV": {"rev-vdW-DF2": 0.54, "r²SCAN+rVV10": 0.6, "optB88-vdW": 0.52, "RPBE": 0.48}}, {"step": "H2* → H2(g)", "times": "21/2", "rev-vdW-DF2": [0.59, 0.59, 8.3, 9.3, 10.0], "r²SCAN+rVV10": [0.75, 0.75, 6.5, 7.8, 8.7], "optB88-vdW": [0.52, 0.52, 9.0, 9.8, 10.4], "RPBE": [0.38, 0.38, 10.5, 11.1, 11.5], "log10_prefactor": 14.4}, {"step": "Rh* → Rh(s)", "values": "as above"}]}, "by_thermodynamics": {"about": "Each reactant's most favourable overall reaction by itself or with the film, whatever its rate, among the calculated solids and this network's gases, by rev-vdW-DF2's free energy at 300 °C.", "Rh(acac)3": {"reaction": "Rh(acac)3(g) → Rh(s) + 27/4 C(s) + 3 CO2(g) + 21/4 CH4(g)", "electronic energy, and free energy at 200, 300 and 400 °C with each gas at 1 bar, in eV": {"rev-vdW-DF2": [-4.12, -9.22, -10.18, -11.11], "r²SCAN+rVV10": [-3.84, -8.94, -9.89, -10.83], "optB88-vdW": [-4.01, -9.11, -10.07, -11.0], "RPBE": [-4.95, -10.05, -11.01, -11.94]}, "agreement": "The functionals agree on the sign at 300 °C, where they differ by up to 1.12 eV, or 11% of its mean size."}, "Al(CH3)3": {"reaction": "Rh(s) + Al(CH3)3(g) → RhAl(s) + 3/4 C(s) + 9/4 CH4(g)", "electronic energy, and free energy at 200, 300 and 400 °C with each gas at 1 bar, in eV": {"rev-vdW-DF2": [-3.41, -3.72, -3.79, -3.85], "r²SCAN+rVV10": [-3.62, -3.93, -4.0, -4.06], "optB88-vdW": [-3.25, -3.56, -3.63, -3.69], "RPBE": [-3.27, -3.58, -3.65, -3.71]}, "agreement": "The functionals agree on the sign at 300 °C, where they differ by up to 0.37 eV, or 10% of its mean size."}}, "decomposition_in_the_gas": {"method": "Single points in Gaussian bases in our DFT code, on PBE0-D3(BJ) structures, for the single steps that a search with the learned potential OrbMol-v2 found likeliest. Saddles have transition-state theory's rates, and bonds that break without one a ceiling, from rejoining at every collision. The rates are for 10 Pa of the vapour in 100 Pa of N2, and are forward ones alone, so less is lost where the products rejoin. Surfaces, chains and routes of several steps aren't counted, and can be far faster. Against 5 measured rates of silanes' and aluminium alkyls' eliminations at high pressure, the rates were off by a mean factor of 18.1 in ωB97M-V, 19.8 in PBE0-D3(BJ) and 86.0 in r²SCAN-D4. As free-energy barriers, in ωB97M-V, 8 differences between them of over 0.2 eV (0.68 on average) were 29% off, and 100% had the right sign. So ωB97M-V missed our pass mark (tenfold, with differences under 50% off and 85% right in sign). No transition metal's rate was checked, nor the slowing at low pressure. These rates aren't in the simulation.", "Rh(acac)3": {"fastest_at_400_°C": "Rh(acac)3 → Rh(acac)2 + acac", "log10 of a ceiling on the calculated channels' forward rate per second at 200, 300 and 400 °C": {"ωB97M-V": [-8.3, -3.0, 0.8], "PBE0-D3(BJ)": [-8.3, -2.9, 0.8], "r²SCAN-D4": [-11.1, -5.8, -1.7], "ωB97M(2)": [-11.8, -5.9, -1.7]}}, "Al(CH3)3": {"fastest_at_400_°C": "Al(CH3)3 → Al(CH3)2 + CH3", "log10 of a ceiling on the calculated channels' forward rate per second at 200, 300 and 400 °C": {"ωB97M-V": [-21.6, -14.8, -9.9], "PBE0-D3(BJ)": [-18.9, -12.6, -8.1], "r²SCAN-D4": [-17.6, -11.4, -7.1], "ωB97M(2)": [-21.1, -14.3, -9.6], "CCSD(T)": [-20.3, -13.7, -9.0]}}}}, "simulated_growth": {"about": "Simulated every 25 °C. Growth is the metal's atoms a nm² in the last cycle, and counts from 0.15. It's unlimited, as in chemical vapour deposition, if it's over 30 or if a dose of the precursor by itself still deposits over a quarter as much after 200 to 1,900 s of it, on the shared steps, which lack any traps or routes that this cycle's add. That deposit may then still be changing, by tenfold or more. What one reactant deposits otherwise is named at about that share, and etching is a net loss of the metal. Such rates assume an endless supply of gas. Self-limited growth needn't be saturated, since the cycle may clear the residues that stop a reactant by itself. A window is where growth is self-limited, the metal's share of the deposit is within 9 at.% of the film's, the precursor doesn't go on depositing with its residues, and no foreign solid is named. One is named only if it's favoured at the end of every dose (in unlimited growth, of the precursor's), among the elements and the incomplete set of compounds, nearly all binary, that were calculated. The face also has to hold over one atom a nm² of each of its foreign elements, even if only in whole ligands, so a solid may be favoured within a window too. Of several, the one that gains most for each of its atoms is named, though another may be more stable. All four functionals put every checked deposition from a halide, a carbonyl or RuO4 too far uphill, by about half of its enthalpy's mean size, so a lack of growth, or etching, may be false even where they agree.", "doubt": "In the model all sites are alike, and each fragment and top has the best place that was found, so on this face every site can act as the step's edge, and the terraces have no paths of their own. The precursor's carbon has no sink in the model's main runs, so any that stays shuts the face, and limits the growth by assumption. A lack of deposition by the precursor alone, or a window's upper end, is therefore no sign that it's stable. In the other limit, if its carbon can also become graphite with no barrier, which may be too easy, the precursor alone first goes on depositing at 200 °C in rev-vdW-DF2. Only bare C atoms and chains become graphite, so any other fragments can jam the face, and delay that by over 100 K. Near or below the simulated amounts of C*, DFT's layers rebuild the face or react, so their saturation is unsure, and a real face may go on reacting.", "rev-vdW-DF2": {"outcomes": {"50 to 650 °C": "no growth of Rh, with solid C favoured"}, "°C": [100, 150, 200, 250, 300, 350, 400], "Rh in a cycle": [0, 0, 0, 0, 0, 0, 0], "Al in a cycle": [0, 0, 0, 0, 0, 0.0092, 0.014], "Rh from the precursor alone, with no sink for its carbon": [0, 0, 0, 0, 0, 0, 0], "Rh from the precursor alone, if its residues can form solids, and its carbon graphite, with no barrier": [0, 0.0054, 0.21, 2.3, 20, 140, 690], "still_changing_in_the_last_cycle": "425 °C", "C left in broken ligands by its first dose": [12, 12, 9.3, 9.0, 9.2, 8.9, 8.5], "at_400_°C_where_the_cycles_give_no_growth": {"left_on_each_nm2": {"Al*": 14, "Al(CH3)*": 8.9, "C2*": 8.2, "C*": 1.1}}}, "r²SCAN+rVV10": {"outcomes": {"50 to 650 °C": "no growth of Rh, with solid C favoured"}, "°C": [100, 150, 200, 250, 300, 350, 400], "Rh in a cycle": [0, 0, 0, 0, 0, 0, 0], "Al in a cycle": [0, 0, 0, 0, 0, 0, 0.0065], "Rh from the precursor alone, with no sink for its carbon": [0, 0, 0, 0, 0, 0, 0], "Rh from the precursor alone, if its residues can form solids, and its carbon graphite, with no barrier": [0, 0, 0.02, 0.38, 6.3, 69, 460], "still_changing_in_the_last_cycle": "375 and 500 to 525 °C", "C left in broken ligands by its first dose": [13, 13, 11, 9.3, 9.4, 9.5, 9.5], "at_400_°C_where_the_cycles_give_no_growth": {"left_on_each_nm2": {"Al*": 17, "Al(CH3)*": 9.4, "C2*": 7.8, "C*": 1.2}}}, "optB88-vdW": {"outcomes": {"50 to 650 °C": "no growth of Rh, with solid C favoured"}, "°C": [100, 150, 200, 250, 300, 350, 400], "Rh in a cycle": [0, 0, 0, 0, 0, 0, 0], "Al in a cycle": [0, 0, 0, 0, 0, 0.0059, 0.0068], "Rh from the precursor alone, with no sink for its carbon": [0, 0, 0, 0, 0, 0, 0], "Rh from the precursor alone, if its residues can form solids, and its carbon graphite, with no barrier": [0, 0.016, 0.3, 3.2, 31, 210, 1100], "still_changing_in_the_last_cycle": "500 °C", "C left in broken ligands by its first dose": [13, 12, 9.1, 9.0, 9.1, 8.8, 8.3], "at_400_°C_where_the_cycles_give_no_growth": {"left_on_each_nm2": {"Al*": 14, "Al(CH3)*": 8.9, "C2*": 8.0, "C*": 0.98}}}, "RPBE": {"outcomes": {"50 to 225 °C": "no growth of Rh, with solid C favoured", "250 to 450 °C": "no growth of Rh, with solid RhAl favoured", "475 to 650 °C": "no growth of Rh, with solid C favoured"}, "°C": [100, 150, 200, 250, 300, 350, 400], "Rh in a cycle": [0, 0, 0, 0, 0, 0, 0], "Al in a cycle": [0, 0, 0, 0, 0, 0, 0.0069], "Rh from the precursor alone, with no sink for its carbon": [0, 0, 0, 0, 0, 0, 0], "Rh from the precursor alone, if its residues can form solids, and its carbon graphite, with no barrier": [0, 0, 0, 0, 0, 0, 0], "still_changing_in_the_last_cycle": "525 to 650 °C", "C left in broken ligands by its first dose": [0, 0, 0, 0, 0, 0, 0], "at_400_°C_where_the_cycles_give_no_growth": {"left_on_each_nm2": {"Al*": 13, "Al(CH3)*": 5.6, "C*": 5.3, "C2*": 2.7}}}, "rev-vdW-DF2, if every adsorbate crowds every other": {"50 to 225 °C": "no growth of Rh, with solid C favoured", "250 to 650 °C": "no growth of Rh, with solid RhAl favoured"}}, "one_simulated_cycle": {"about": "Cycle 100 of rev-vdW-DF2's simulation at 400 °C, on each nm². Only the largest amounts are given.", "doses": [{"dose": "Rh(acac)3", "gases_given_off_less_taken_up": {"CH4(g)": 0.0068}, "left_after_its_purge": {"Al*": 14, "Al(CH3)*": 8.9, "C2*": 8.2, "C*": 1.1}}, {"dose": "Al(CH3)3", "gases_given_off_less_taken_up": {"CH4(g)": 0.026, "Al(CH3)3(g)": -0.014}, "left_after_its_purge": {"Al*": 14, "Al(CH3)*": 8.9, "C2*": 8.2, "C*": 1.1}}], "atoms_still_piling_up_in_each_cycle": {"C": 0.011}}, "simulated_window_up_to_400_°C": {"rev-vdW-DF2": "none", "r²SCAN+rVV10": "none", "optB88-vdW": "none", "RPBE": "none", "agreement": "No functional has one.", "rev-vdW-DF2, if every adsorbate crowds every other": "none"}}